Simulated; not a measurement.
{"material": "amorphous SiO₂/largely crystalline HfO₂ with an oxide layer of 50% Ra and 50% Zr", "family": "dipole layers between amorphous silica and largely crystalline hafnia", "design": {"dopant": "Zr", "codopant": "Ra", "share": 50}, "added_cations_1e14_per_cm2": {"Ra": 3.63, "Zr": 3.63}, "method": "Learned potentials made this structure. NEP89 quenched the two films, and PET-MAD relaxed them, and then, with every mass set to 25 u, melted the middle of the stack at 5000 K, held it at 3200 K for 4.5 ps, cooled it to 1400 K in 9 ps and then to 100 K, and relaxed it. r²SCAN in our DFT code at 500 eV (PAW, Γ point, dipole correction) then relaxed it for up to 12 steps, towards 0.12 eV/Å. Atoms tagged 0 stayed where the potentials put them, and those tagged 2 moved as one body. The undoped stacks' and crystalline oxides' values were calculated beforehand in our DFT code, with the same PAW files. A threshold shift is the vacuum step of a blank, which is the same stack with a layer of HfO₂, less this stack's.", "check_against_measurements": {"summary": "This method missed its check against measured shifts twice. At first, against the stack with no layer, only three of La, Al, Y, Mg and Sc had the right sign, where four were asked. The blank was brought in after that, and Ti, Ta, Sr and three lanthanides were tried, the last with Y standing in for them in the melt. Differences between layers were then 0.32 V off (root mean square), where 0.25 was allowed and predicting no change gives 0.44. Against the blank, ten of the 11 shifts were too negative, and two of the three measured as positive weren't reproduced. The most negative shift was about twice the largest reported for it, and for the four new elements with negative measured shifts, differences were no better than predicting none. So the check supports a large change's direction, and not its size. Most measured doses are unknown, and two values are inferred from abstracts. The other elements, and the gap, thickness and energy, are unchecked.", "properties": {"threshold shift": {"bar": "missed, with differences between layers 0.32 V off, where 0.25 was allowed and predicting no change gives 0.44, and two of three measured positive shifts not reproduced", "least_change_taken_as_resolved": "0.75 V"}}}, "limits": "There is no silicon channel, gate metal or fixed charge, and the layer was put at the interface by hand. The potentials have no explicit long-range electrostatics. PET-MAD's energies favour large dipoles more than r²SCAN's do, so it probably exaggerates differences between layers. The slab's free faces can set its gap. The melt's height is fixed by an assumed volume for each oxide, which the added thickness mostly repeats.", "zero_of_the_shifts": "The blank only adds HfO₂ to HfO₂, which should shift nothing, yet its vacuum step lies 0.26 ± 0.05 V from that of the stack with no layer, for an unknown cause. So the zero of these shifts is unsure by about that much, and those from the blank were mostly more negative than the measured ones.", "cells": 128, "threshold_shift_V": {"mean": -0.737, "standard_error": 0.071}, "added_thickness_angstrom": {"mean": 3.218, "standard_error": 0.025}, "slab_gap_r2SCAN_plus_HSE06_opening_eV": {"mean": 4.829, "standard_error": 0.041}, "energy_per_cation_from_crystalline_oxide_eV": {"mean": -0.601, "standard_error": 0.031}, "single_cells_shifts_V": [0.16, -0.02, -0.24, -1.77, -1.22, -0.53, -0.05, -1.9, -1.5, -1.22, 0.36, 0.55, -1.23, -0.96, 0.23, 0.1, -0.97, -1.36, -0.73, -0.88, -1.11, -0.1, -0.64, 0.42, -1.37, 0.81, -1.95, -0.03, -0.3, 0.83, -2.49, -1.84, -1.57, 0.6, -0.02, -2.39, -0.5, -0.72, -1.04, -1.22, 0.27, 0.33, -0.81, -0.9, -1.46, -0.38, -0.42, -0.34, -0.01, -1.53, -0.66, 0.04, -0.02, -0.05, 0.63, -0.32, -0.06, 0.68, -0.79, -1.24, -0.67, 1.07, 0.1, -2.23, -1.74, -0.66, -0.74, -0.35, -0.55, -0.83, -1.51, 0.64, -1.99, -0.34, -1.56, -0.81, -0.97, -1.2, -2.05, -1.19, -1.22, -0.79, -0.88, -1.71, -0.86, -1.9, 0.36, 0.12, -1.61, -0.11, -0.8, -1.57, 0.05, -0.13, -1.29, 0.12, -1.68, 0.22, -1.59, -1.74, -1.08, -1.04, 0.09, -1.95, -0.49, -1.13, -1.22, -1.19, -0.06, -0.88, -0.2, -1.67, 0.04, -1.15, -1.04, -0.16, -0.57, -2.29, -0.82, -0.39, -1.37, -0.03, -1.81, -0.37, -1.3, -1.0, 0.27, -2.02], "report": "Means over 128 cells, each ± its standard error. Learned potentials melted, quenched and relaxed them, and r²SCAN relaxed their middles further.\nThreshold shift from the blank: −0.74 ± 0.07 V. Single cells scatter by 0.80 V, with quartiles of −1.29, −0.80 and −0.05 V.\nThat is a dipole of −0.27 ± 0.03 D for each added cation, counted positive where the hafnia's side is positive.\nFrom the stack with no layer, the shift would be −0.47 ± 0.07 V. The check against measurements didn't settle which zero is better.\nFormal ionic charges on the same atoms, with no electronic screening, would give −1.94 ± 0.33 V from the blank.\nIn 4 of the cells, HSE06 at fixed atoms moves the shift by +0.00 ± 0.02 V. That isn't included.\nNo measured shift was compared for Ra.\nNo measured shift was compared for Zr.\nRa: effective coordination number 6.2, with Ra–O bonds of 2.82 Å. Of its oxygens, 30% also bind Si and 67% Hf. Its depths have a standard deviation of 1.8 Å.\nZr: effective coordination number 4.8, with Zr–O bonds of 2.05 Å. Of its oxygens, 40% also bind Si and 49% Hf. Its depths have a standard deviation of 1.8 Å.\nAgainst the stack with no layer, Si–O–Si bridges change by −0.8 ± 0.2 a cell, and oxygens on just one Si by +1.6 ± 0.3. Against the blank, whose HfO₂ itself opens about two bridges, they change by +1.3 ± 0.2 and −2.5 ± 0.3.\nThickness added to the stack with no layer: +3.22 ± 0.02 Å. The melt was held 3.07 Å taller, by an assumed 42.3 Å³ for each added cation with its oxygen, so this thickness mostly repeats an input.\nGap of the whole slab: 4.83 ± 0.04 eV, against 5.09 in the blank. It is r²SCAN's mean of 3.79 eV, plus the 1.04 eV that HSE06 adds in 4 of the cells.\nIn r²SCAN the highest filled state lies 94% on O, with 24% in the two unmelted outer layers. In r²SCAN the lowest empty state lies 47% on O, 25% on Hf, 16% on Zr, 6% on Ra, 5% on Si, with 33% in the two unmelted outer layers. A state's shares are as our DFT code divides it among the atoms, and another division would give other shares.\nEnergy to take in a cation from RaO (space group 225, relaxed in r²SCAN in VASP) and ZrO₂ (space group 14, relaxed in r²SCAN in VASP): −0.60 ± 0.03 eV. It includes what the fast quench leaves in the glass.\nr²SCAN's root mean square force on the melted atoms was 0.38 eV/Å before it relaxed them. The largest force left in a cell has a median of 0.10 eV/Å, and is at most 1.90.", "run_times": ["melt and quench of 2 cells with the learned potential PET-MAD, 64 runs (164 atoms): 1,951 to 5,797 s each on 4 vCPUs (AMD EPYC, Intel Xeon).", "r²SCAN relaxation in our DFT code, 128 runs (164 atoms): 260 to 1,866 s each on 16 vCPUs (AMD EPYC, Intel Xeon).", "HSE06 single point in our DFT code, 4 runs (164 atoms): 632 to 1,075 s each on 16 vCPUs (AMD EPYC, Intel Xeon)."]}